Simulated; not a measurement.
{"material": "amorphous SiO₂/largely crystalline HfO₂ with an oxide layer of 75% Lu and 25% Ca", "family": "dipole layers between amorphous silica and largely crystalline hafnia", "design": {"dopant": "Ca", "codopant": "Lu", "share": 75}, "added_cations_1e14_per_cm2": {"Ca": 1.81, "Lu": 5.44}, "method": "Learned potentials made this structure. NEP89 quenched the two films, and PET-MAD relaxed them, and then, with every mass set to 25 u, melted the middle of the stack at 5000 K, held it at 3200 K for 4.5 ps, cooled it to 1400 K in 9 ps and then to 100 K, and relaxed it. r²SCAN at 500 eV (PAW, Γ point, dipole correction) then relaxed it for up to 12 steps, towards 0.12 eV/Å. Atoms tagged 0 stayed where the potentials put them, and those tagged 2 moved as one body. The undoped stacks' and crystalline oxides' values were calculated beforehand in the DFT code, with the same PAW files. A threshold shift is the vacuum step of a blank, which is the same stack with a layer of HfO₂, less this stack's.", "check_against_measurements": "This method missed its check: for six elements, differences between mean shifts were 0.32 V off, where 0.25 was allowed and predicting no change gives 0.44. That supports a large change's direction, and not its size. The other quantities are unchecked. No measured shift was compared for Ca. No measured shift was compared for Lu.", "limits": "There is no silicon channel, gate metal or fixed charge, and the layer was put at the interface by hand. The potentials have no explicit long-range electrostatics. PET-MAD's energies favour large dipoles more than r²SCAN's do, so it probably exaggerates differences between layers. The slab's free faces can set its gap. The melt's height is fixed by an assumed volume for each oxide, which the added thickness mostly repeats.", "note": "This is one small glass. Its step scatters from glass to glass by 0.6 to 1.2 V, depending on the layer, so only the mean of many is a prediction. A state's shares are as the DFT code divides it among the atoms, and another division would give other shares.", "zero_of_the_shifts": "The blank only adds HfO₂ to HfO₂, which should shift nothing, yet its vacuum step lies 0.26 ± 0.05 V from that of the stack with no layer, for an unknown cause. So the zero of these shifts is unsure by about that much, and those from the blank were mostly more negative than the measured ones.", "threshold_shift_of_all_cells_V": {"mean": -0.442, "standard_error": 0.078, "cells": 128, "mean_from_the_stack_with_no_layer": -0.178}, "r2SCAN": {"vacuum_step_hafnia_less_silica_eV": -1.685, "slab_gap_eV": 3.939, "highest_filled_state_shares": {"Si": 0.0, "O": 0.95, "Hf": 0.03, "Lu": 0.01, "Ca": 0.01}, "lowest_empty_state_shares": {"Si": 0.0, "O": 0.39, "Hf": 0.6, "Lu": 0.01, "Ca": 0.0}, "threshold_shift_V": 0.212, "largest_force_left_eV_per_angstrom": 0.094, "dopants": {"Ca": {"effective_coordination_number": 4.39, "oxygen_bond_angstrom": 2.356, "share_of_its_oxygens_on_Si": 0.8, "share_of_its_oxygens_on_Hf": 0.3}, "Lu": {"effective_coordination_number": 5.41, "oxygen_bond_angstrom": 2.204, "share_of_its_oxygens_on_Si": 0.65, "share_of_its_oxygens_on_Hf": 0.46}}, "Si_O_Si_bridges": 38, "oxygens_on_one_Si": 20, "O_O_bonds": 0}, "structure_from_the_learned_potentials": {"cell_angstrom": [10.5, 10.5, 29.0], "elements": "Si Si O O O O O Si O O Si O O O Si O O O Si O O Si Si O O O O Si O O O O Si O Si O Si O Si O O O O O Si O Si Si Si O O Si Si O O O O O O Si O O O O O Si O Si Si O Si O O O O Hf O Hf Hf Hf O O O O O O Hf Hf Hf O O O Hf Hf Hf O O O O O Hf O O O O Hf Hf O O Hf O Hf O O O Hf Hf O O O Hf Hf O O Hf O Hf Hf O Hf O Hf O O O O O O O O O O O O O O O O Lu Ca O O O Lu Lu O Lu O Lu Ca O Lu O", "tags": "0001110101000000110010010001101100011110110111111000000001011011000101102221221221121121121221121121222211112222121212121211112221221111111122221111111111111111111", "positions_angstrom": [[7.484, 8.54, 6.254], [7.099, 0.85, 6.243], [1.597, 6.34, 5.912], [5.829, 1.06, 11.997], [2.164, 9.455, 15.916], [9.957, 8.902, 11.641], [4.735, 9.194, 8.921], [0.758, 9.899, 15.151], [6.748, 2.186, 5.377], [8.404, 0.638, 11.548], [2.865, 2.581, 6.379], [6.34, 3.605, 7.487], [8.898, 7.745, 6.301], [1.711, 3.65, 5.943], [1.023, 4.974, 6.554], [5.766, 0.5, 7.143], [4.148, 6.466, 10.624], [5.092, 4.587, 12.222], [5.43, 6.338, 6.018], [4.28, 2.982, 5.739], [3.54, 10.293, 12.547], [6.027, 9.98, 8.393], [9.657, 0.68, 8.073], [9.883, 2.906, 11.623], [5.428, 6.012, 7.633], [2.886, 7.628, 7.869], [1.308, 4.886, 8.156], [4.672, 3.136, 17.357], [3.938, 4.026, 9.884], [9.919, 5.189, 6.362], [6.646, 0.137, 9.721], [4.586, 2.835, 15.792], [6.574, 5.019, 8.27], [10.076, 2.051, 8.868], [5.82, 3.424, 5.946], [1.578, 3.013, 10.297], [6.872, 10.447, 11.335], [1.258, 7.758, 18.081], [2.728, 7.083, 11.028], [6.456, 7.503, 5.588], [3.668, 1.466, 10.407], [9.968, 4.637, 9.775], [7.07, 8.876, 7.803], [2.015, 4.051, 14.16], [4.912, 5.011, 10.717], [6.323, 4.98, 9.862], [8.002, 4.716, 15.36], [4.181, 1.143, 11.94], [9.742, 10.327, 10.921], [3.097, 2.569, 7.979], [2.08, 8.963, 5.783], [1.762, 10.338, 6.613], [2.645, 7.499, 6.264], [8.332, 1.097, 7.263], [2.472, 10.2, 8.057], [7.482, 9.965, 5.443], [10.321, 6.966, 8.313], [2.573, 8.591, 10.288], [4.007, 6.961, 5.575], [0.504, 5.772, 9.238], [2.496, 7.406, 12.588], [2.395, 1.121, 5.859], [9.532, 10.132, 9.304], [3.611, 2.265, 12.994], [0.201, 0.15, 6.943], [9.241, 6.435, 7.191], [7.943, 5.784, 7.883], [10.424, 3.089, 10.103], [3.154, 8.936, 8.791], [0.602, 0.618, 11.358], [3.047, 2.744, 9.591], [5.884, 4.93, 5.29], [5.549, 4.153, 21.693], [5.551, 7.654, 21.687], [8.077, 0.66, 21.887], [10.46, 7.956, 19.593], [8.074, 7.658, 21.884], [4.292, 0.653, 23.27], [5.796, 0.572, 19.422], [9.542, 4.156, 23.282], [2.822, 7.65, 21.877], [7.094, 5.832, 16.144], [8.677, 4.381, 19.183], [0.302, 0.666, 21.689], [4.515, 6.374, 14.761], [6.069, 3.919, 17.975], [4.294, 4.151, 23.276], [7.922, 2.662, 18.281], [7.602, 5.864, 18.189], [5.582, 2.405, 23.65], [0.816, 4.305, 17.597], [0.298, 4.153, 21.699], [9.543, 7.656, 23.271], [5.31, 7.815, 19.601], [0.184, 3.967, 19.48], [3.143, 2.399, 23.705], [9.078, 6.989, 18.577], [9.724, 2.082, 18.823], [0.334, 9.408, 23.633], [9.93, 10.192, 16.015], [1.711, 9.404, 22.166], [0.3, 7.652, 21.689], [2.826, 0.656, 21.88], [3.144, 9.401, 23.691], [6.823, 2.255, 20.017], [0.527, 0.652, 19.495], [2.322, 5.955, 17.932], [3.848, 6.382, 19.503], [8.393, 5.911, 23.704], [9.546, 0.657, 23.274], [5.553, 0.663, 21.691], [1.707, 2.403, 22.179], [0.581, 8.589, 14.183], [5.582, 9.404, 23.638], [1.213, 5.754, 19.838], [6.959, 5.906, 22.176], [7.928, 10.254, 16.048], [8.074, 4.157, 21.896], [1.445, 2.486, 20.1], [3.144, 5.906, 23.702], [2.622, 9.249, 17.975], [6.961, 9.408, 22.174], [1.726, 0.49, 17.959], [6.278, 7.484, 17.904], [5.624, 7.614, 15.949], [7.471, 8.475, 15.343], [4.291, 7.651, 23.266], [1.706, 5.901, 22.178], [8.395, 9.407, 23.702], [0.498, 4.331, 15.505], [0.333, 5.908, 23.65], [6.958, 2.407, 22.181], [1.651, 9.366, 20.036], [10.182, 2.803, 14.345], [4.96, 9.415, 15.706], [4.338, 9.544, 19.044], [6.506, 5.952, 19.972], [3.606, 7.464, 17.066], [7.141, 0.762, 17.763], [9.428, 5.443, 14.971], [8.395, 2.406, 23.71], [5.582, 5.905, 23.642], [0.334, 2.403, 23.653], [2.823, 4.152, 21.893], [9.648, 9.693, 19.367], [4.57, 1.867, 18.373], [6.934, 9.026, 11.998], [3.587, 4.26, 17.889], [1.22, 2.398, 12.89], [3.801, 0.618, 14.891], [8.419, 3.653, 16.564], [1.676, 5.976, 15.952], [7.74, 0.85, 14.54], [8.395, 2.394, 13.255], [4.829, 4.545, 19.739], [1.447, 6.273, 10.433], [1.551, 9.446, 12.344], [1.336, 0.548, 14.121], [4.239, 4.246, 14.07], [8.552, 8.204, 13.267], [7.3, 4.0, 14.113], [2.612, 7.442, 14.877], [6.674, 9.359, 20.085]]}, "structure_after_r2SCAN": {"cell_angstrom": [10.5, 10.5, 29.0], "elements": "Si Si O O O O O Si O O Si O O O Si O O O Si O O Si Si O O O O Si O O O O Si O Si O Si O Si O O O O O Si O Si Si Si O O Si Si O O O O O O Si O O O O O Si O Si Si O Si O O O O Hf O Hf Hf Hf O O O O O O Hf Hf Hf O O O Hf Hf Hf O O O O O Hf O O O O Hf Hf O O Hf O Hf O O O Hf Hf O O O Hf Hf O O Hf O Hf Hf O Hf O Hf O O O O O O O O O O O O O O O O Lu Ca O O O Lu Lu O Lu O Lu Ca O Lu O", "tags": "0001110101000000110010010001101100011110110111111000000001011011000101102221221221121121121221121121222211112222121212121211112221221111111122221111111111111111111", "positions_angstrom": [[7.484, 8.54, 6.254], [7.099, 0.85, 6.243], [1.597, 6.34, 5.912], [5.839, 0.963, 11.981], [2.176, 9.354, 15.708], [9.97, 8.804, 11.518], [4.735, 9.194, 8.921], [0.728, 9.798, 15.008], [6.748, 2.186, 5.377], [8.412, 0.536, 11.515], [2.865, 2.581, 6.379], [6.34, 3.605, 7.487], [8.898, 7.745, 6.301], [1.711, 3.65, 5.943], [1.023, 4.974, 6.554], [5.766, 0.5, 7.143], [4.181, 6.48, 10.542], [5.097, 4.593, 12.164], [5.43, 6.338, 6.018], [4.28, 2.982, 5.739], [3.542, 10.223, 12.422], [6.027, 9.98, 8.393], [9.657, 0.68, 8.073], [9.879, 2.854, 11.566], [5.428, 6.012, 7.633], [2.886, 7.628, 7.869], [1.308, 4.886, 8.156], [4.602, 2.956, 17.071], [3.926, 4.039, 9.858], [9.919, 5.189, 6.362], [6.658, 0.144, 9.703], [4.529, 2.624, 15.521], [6.574, 5.019, 8.27], [10.076, 2.051, 8.868], [5.82, 3.424, 5.946], [1.595, 2.976, 10.291], [6.875, 10.354, 11.3], [1.22, 7.609, 17.796], [2.751, 7.053, 10.96], [6.456, 7.503, 5.588], [3.734, 1.436, 10.311], [9.973, 4.633, 9.776], [7.07, 8.876, 7.803], [1.951, 3.992, 13.976], [4.918, 5.016, 10.667], [6.343, 4.976, 9.856], [7.964, 4.694, 15.058], [4.196, 1.077, 11.844], [9.734, 10.243, 10.85], [3.097, 2.569, 7.979], [2.08, 8.963, 5.783], [1.762, 10.338, 6.613], [2.645, 7.499, 6.264], [8.332, 1.097, 7.263], [2.472, 10.2, 8.057], [7.482, 9.965, 5.443], [10.321, 6.966, 8.313], [2.551, 8.567, 10.26], [4.007, 6.961, 5.575], [0.499, 5.768, 9.228], [2.513, 7.361, 12.51], [2.395, 1.121, 5.859], [9.497, 10.088, 9.245], [3.587, 2.206, 12.854], [0.201, 0.15, 6.943], [9.241, 6.435, 7.191], [7.943, 5.784, 7.883], [10.442, 3.083, 10.076], [3.154, 8.936, 8.791], [0.59, 0.548, 11.252], [3.068, 2.733, 9.576], [5.884, 4.93, 5.29], [5.454, 3.984, 21.36], [5.456, 7.485, 21.353], [7.981, 0.491, 21.554], [10.381, 7.789, 19.256], [7.978, 7.489, 21.551], [4.197, 0.484, 22.937], [5.743, 0.396, 19.113], [9.447, 3.987, 22.949], [2.727, 7.481, 21.544], [7.01, 5.78, 15.796], [8.59, 4.182, 18.97], [0.207, 0.497, 21.356], [4.462, 6.299, 14.561], [6.02, 3.735, 17.61], [4.199, 3.982, 22.943], [7.849, 2.521, 17.983], [7.591, 5.652, 17.836], [5.487, 2.236, 23.317], [0.771, 4.194, 17.329], [0.203, 3.984, 21.366], [9.447, 7.488, 22.938], [5.262, 7.629, 19.252], [0.092, 3.814, 19.175], [3.048, 2.23, 23.372], [9.098, 6.736, 18.203], [9.669, 1.935, 18.421], [0.239, 9.239, 23.3], [9.908, 10.07, 15.882], [1.616, 9.235, 21.833], [0.205, 7.483, 21.355], [2.731, 0.487, 21.547], [3.048, 9.232, 23.358], [6.759, 2.116, 19.698], [0.424, 0.508, 19.149], [2.281, 5.811, 17.7], [3.802, 6.181, 19.236], [8.298, 5.742, 23.371], [9.451, 0.488, 22.941], [5.458, 0.494, 21.358], [1.612, 2.234, 21.846], [0.541, 8.488, 14.045], [5.487, 9.235, 23.305], [1.149, 5.597, 19.558], [6.863, 5.737, 21.842], [7.889, 10.059, 15.848], [7.979, 3.988, 21.563], [1.338, 2.32, 19.782], [3.049, 5.737, 23.369], [2.573, 9.121, 17.762], [6.866, 9.239, 21.841], [1.692, 0.375, 17.687], [6.318, 7.335, 17.614], [5.634, 7.518, 15.684], [7.496, 8.318, 15.046], [4.196, 7.482, 22.932], [1.611, 5.732, 21.845], [8.3, 9.238, 23.369], [0.415, 4.304, 15.271], [0.238, 5.739, 23.317], [6.863, 2.238, 21.848], [1.561, 9.217, 19.722], [10.143, 2.706, 14.244], [5.077, 9.378, 15.575], [4.284, 9.396, 18.81], [6.464, 5.775, 19.634], [3.611, 7.377, 16.882], [7.091, 0.619, 17.507], [9.358, 5.416, 14.565], [8.3, 2.237, 23.376], [5.487, 5.736, 23.309], [0.239, 2.234, 23.32], [2.728, 3.983, 21.56], [9.564, 9.514, 19.002], [4.493, 1.715, 18.112], [6.951, 8.904, 11.887], [3.536, 4.108, 17.556], [1.21, 2.3, 12.783], [3.812, 0.481, 14.732], [8.435, 3.85, 16.42], [1.63, 5.896, 15.738], [7.734, 0.767, 14.445], [8.377, 2.264, 13.124], [4.813, 4.356, 19.404], [1.466, 6.231, 10.413], [1.534, 9.379, 12.25], [1.298, 0.451, 13.983], [4.169, 4.155, 13.938], [8.587, 7.884, 13.053], [7.23, 3.828, 13.945], [2.585, 7.364, 14.718], [6.617, 9.182, 19.762]]}, "run_times": ["melt and quench of 2 cells with the learned potential PET-MAD, 64 runs (163 atoms): 2,431 to 6,362 s each on 4 vCPUs (AMD EPYC, Intel Xeon).", "r²SCAN relaxation, 128 runs (163 atoms): 152 to 1,458 s each on 16 vCPUs (AMD EPYC, Intel Xeon).", "HSE06 single point, 4 runs (163 atoms): 861 to 1,273 s each on 16 vCPUs (AMD EPYC, Intel Xeon)."]}